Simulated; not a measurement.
{"formula": "MnTa2O6", "space_group": "P4_2/mnm", "property": "magnetic ground state among collinear orders", "method": {"name": "r²SCAN+U (U = 1.7 eV on Mn)", "program": "dft", "known_error": "On oxides and halides with a U in our tests, it told rightly whether a magnet has a net moment or is an antiferromagnet in 158 of 184, missed measured ordered moments by 0.3 μB on average, and gave an order to 10 of 11 that really have none. Its competing phases and elements may have used any of our builds. Put on one zero, their energies agreed within 0.13 meV per atom in nine of ten, but about one magnetic run in fifty ended in another state."}, "notes": ["The moments are spins alone, and a site's is that within a sphere whose radius is about 0.4 of its atom's shortest bond.", "The values with spin–orbit coupling rest on a further run, with no atom moved and the spins started along c. All the others leave it out.", "In our tests on oxides of divalent Mn or Ni, the gap in r²SCAN with a U was mostly too narrow, by up to 1.8 eV."], "caution": "Some of these results are doubtful; see the notes after them.", "values": {"magnetic_order": "antiferromagnetic", "kind_of_order_is_decided_in_this_method": true, "net_moment_μB_per_formula_unit": 0.0, "site_moments_μB": {"Mn": [4.2, -4.2]}, "with_spin_orbit": {"sizes_of_spin_moments_μB": {"Mn": 4.2}}, "without_it_on_the_same_k_points": {"sizes_of_spin_moments_μB": {"Mn": 4.2}}, "list_of_orders": [{"order": "the ground state's order (spins opposed in half of the Mn–Mn pairs at 4.78 Å and half at 5.76 Å)", "energy_meV_per_magnetic_atom": -4.6}, {"order": "spins opposed in all of the Mn–Mn pairs at 4.78 Å and half at 5.76 Å", "energy_meV_per_magnetic_atom": -0.2}, {"order": "spins opposed in none of the Mn–Mn pairs at 4.78 Å and half at 5.76 Å", "energy_meV_per_magnetic_atom": -0.1}, {"order": "spins opposed in none of the Mn–Mn pairs at 4.78 Å and all at 5.76 Å", "energy_meV_per_magnetic_atom": -0.1}, {"order": "parallel spins", "energy_meV_per_magnetic_atom": 0}]}, "structure": {"cell": {"a": 4.78, "c": 9.316}, "sites": [["Mn", "2a", 0, 0, 0], ["Ta", "4e", 0, 0, 0.3324], ["O", "4f", 0.315, 0.315, 0], ["O", "8j", 0.2929, 0.2929, 0.3182]], "relaxed_in": "r²SCAN+U (U = 1.7 eV on Mn)", "starting_structure": "a guess, made by putting other elements into another crystal's structure, and relaxing or resizing it with learned potentials"}, "ground_state": {"method": "r²SCAN+U", "program": "dft", "energy_above_hull_meV_per_atom": 10}, "notes_on_the_results": {"notes": ["By their coarse meshes of k-points, the list's energies can be several meV off.", "The crystal's relaxation began in space group P2_1/c with 18 atoms in the primitive cell, and ended within 0.03 Å of the higher symmetry of space group P4_2/mnm.", "The crystal lies 10 meV per atom above another structure of this formula, a measured one (COD 8103683) in space group Pbcn.", "Spins are opposed in half of the Mn–Mn pairs at 4.78 Å and in half at 5.75 Å. The spins form (010) layers 2.4 Å apart, two up and two down.", "This is the lowest state found from five collinear starts. The list's distances and energies, per Mn, are from rougher runs with fewer k-points, on the structure relaxed from parallel spins. With the two compared states relaxed and with the full k-points, this state lies 4.6 meV per Mn below parallel spins."]}}